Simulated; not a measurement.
{"formula": "CaSe", "space_group": "Fm-3m", "property": "the elastic constants, and the bulk, shear and Young's moduli, in a hybrid", "method": {"name": "small strains in a hybrid, starting from the crystal as relaxed in B3LYP", "program": "dft", "run_in": "B3LYP", "as_run": ["The DFT code strained the relaxed crystal in B3LYP. Its stresses are corrected for a coarse k-mesh by runs of r²SCAN."], "in_general": "The crystal is strained slightly along each independent direction, in the hybrid that relaxed it and its own magnetic order. Each cell's atoms are relaxed on a coarse k-mesh, and r²SCAN's change of stress on a fine one corrects for that, except in a magnetic or correlated insulator, or where a strain nearly closes r²SCAN's gap. The moduli are Hill's means at 0 K. The DFT code relaxes the crystal and each strained cell's atoms, and gives the stresses. Our own scripts combine them and fit the constants."}, "notes": ["The DFT code strained the relaxed crystal in B3LYP. Its stresses are corrected for a coarse k-mesh by runs of r²SCAN."], "values": {"bulk_modulus_in_GPa": 47, "shear_modulus_in_GPa": 33, "Young's_modulus_in_GPa": 81}, "structure": {"cell": {"a": 6.008}, "sites": [["Ca", "4a", 0, 0, 0], ["Se", "4b", 0.5, 0.5, 0.5]], "relaxed_in": "B3LYP", "starting_structure": "a measured one from the Crystallography Open Database"}, "notes_on_the_results": {"notes": ["Elastic constants in GPa (atoms relaxed under strains of about 1%): C₁₁ = 100, C₁₂ = 21.1, C₄₄ = 29.6.", "A polycrystal, by Hill's mean: bulk modulus 47.5 GPa, shear modulus 33.2 GPa, Young's modulus 80.8 GPa, Poisson's ratio 0.22.", "Held at the hybrid's lattice and not its own, and with its atoms relaxed, r²SCAN gives a bulk modulus of 44.6 GPa and a shear modulus of 33.2 GPa."]}, "run_times": {"this_calculation": ["r²SCAN relaxation in a fixed cell for the elastic constants, 3 runs (2 atoms, 7×7×7 k-mesh, 1 step): 1 to 2 s each on 4 vCPUs (AMD EPYC), summing to 5 s.", "B3LYP relaxation in a fixed cell for the elastic constants, 2 runs (2 atoms, 5×5×5 k-mesh, 1 step): 10 s each on 16 vCPUs (AMD EPYC).", "r²SCAN single point for the elastic constants, 4 runs (2 atoms): from 1 s (5×5×5 k-mesh) to 1 s (7×7×7 k-mesh) on 4 vCPUs (AMD EPYC), summing to 4 s.", "Together these used 5.9 vCPU-minutes."]}}